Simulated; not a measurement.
{"series": "The ions of ZrCl₃₋ₙ(OtBu)ₙ, in the gas", "what_changes": "the number of Cl ligands that OtBu replaces, n", "about": "These values are gathered from the members' own records, and the series may have further members that aren't given here. A pair of members is compared in the methods that have both. The methods disagree on it if two put it in opposite orders, each by more than any stated margin, and it's otherwise too close to tell if one is within that margin. Signs are counted likewise. A percentage is null where the mean size is within the margin. Agreement between methods doesn't show that they're right.", "quantities": [{"quantity": "the vertical ionisation energy, in eV", "methods_and_checks": ["Single points in PySCF, in a triple-zeta basis with diffuse functions (quadruple zeta for CCSD(T)), on ωB97X-D3(BJ) structures, with a shared spin–orbit shift and, unless the value is vertical, zero-point energy. A member may never have been made. The check that follows covers only the members that are marked as within it. On 24 measured vertical ionisation energies of transition metals' compounds (d⁰ and d¹⁰ halides and oxides, metallocenes and two carbonyls), ωB97M-V is off by a mean of 0.22 eV (2.3%), which passes the limit of 5% that was set beforehand, as do its trends."], "members": [{"member": "ZrCl3", "note": "It's within the check.", "ωB97M-V": 8.09, "PBE0-D3(BJ)": 8.06, "r²SCAN-D4": 8.0, "B2GP-PLYP-D3(BJ)": 8.03, "CCSD(T)": 8.08}, {"member": "ZrCl2(OtBu)", "ωB97M-V": 7.2, "PBE0-D3(BJ)": 7.17, "r²SCAN-D4": 7.13, "B2GP-PLYP-D3(BJ)": 7.12}, {"member": "Zr(OtBu)3", "ωB97M-V": 5.8, "PBE0-D3(BJ)": 5.79, "r²SCAN-D4": 5.8, "B2GP-PLYP-D3(BJ)": 5.71}], "agreement": {"margin": 0.05, "all methods": {"on_each_member's_sign": {"agree": 3, "disagree": 0}, "on_each_pair's_order": {"agree": 3, "disagree": 0}}, "PBE0-D3(BJ) against ωB97M-V": {"on_each_member's_sign": {"agree": 3, "disagree": 0}, "on_each_pair's_order": {"agree": 3, "disagree": 0}, "mean_difference": -0.0233, "mean_absolute_difference_as_percent_of_the_mean_size": 0.3, "mean_absolute_difference_in_changes_between_members_as_percent_of_their_mean_size": 0.9}, "r²SCAN-D4 against ωB97M-V": {"on_each_member's_sign": {"agree": 3, "disagree": 0}, "on_each_pair's_order": {"agree": 3, "disagree": 0}, "mean_difference": -0.0533, "mean_absolute_difference_as_percent_of_the_mean_size": 0.8, "mean_absolute_difference_in_changes_between_members_as_percent_of_their_mean_size": 3.9}, "B2GP-PLYP-D3(BJ) against ωB97M-V": {"on_each_member's_sign": {"agree": 3, "disagree": 0}, "on_each_pair's_order": {"agree": 3, "disagree": 0}, "mean_difference": -0.0767, "mean_absolute_difference_as_percent_of_the_mean_size": 1.1, "mean_absolute_difference_in_changes_between_members_as_percent_of_their_mean_size": 1.3}}}, {"quantity": "the adiabatic ionisation energy, in eV", "methods_and_checks": ["Single points in PySCF, in a triple-zeta basis with diffuse functions (quadruple zeta for CCSD(T)), on ωB97X-D3(BJ) structures, with a shared spin–orbit shift and, unless the value is vertical, zero-point energy. A member may never have been made. Each ion has the lowest form that any start reached. Other isomers weren't searched for, and may lie lower. The check that follows covers only the members that are marked as within it. On 23 measured adiabatic ionisation energies of transition metals' compounds (small oxides, carbonyls, Cp compounds and three monofluorides), ωB97M-V is off by a mean of 0.22 eV (2.9%), which passes the limit of 5% that was set beforehand, as do its trends."], "members": [{"member": "ZrCl3", "ωB97M-V": 7.89, "PBE0-D3(BJ)": 7.81, "r²SCAN-D4": 7.77, "B2GP-PLYP-D3(BJ)": 7.83, "CCSD(T)": 7.88}, {"member": "ZrCl2(OtBu)", "ωB97M-V": 6.96, "PBE0-D3(BJ)": 6.89, "r²SCAN-D4": 6.85, "B2GP-PLYP-D3(BJ)": 6.87}, {"member": "Zr(OtBu)3", "ωB97M-V": 5.55, "PBE0-D3(BJ)": 5.5, "r²SCAN-D4": 5.51, "B2GP-PLYP-D3(BJ)": 5.47}], "agreement": {"margin": 0.05, "all methods": {"on_each_member's_sign": {"agree": 3, "disagree": 0}, "on_each_pair's_order": {"agree": 3, "disagree": 0}}, "PBE0-D3(BJ) against ωB97M-V": {"on_each_member's_sign": {"agree": 3, "disagree": 0}, "on_each_pair's_order": {"agree": 3, "disagree": 0}, "mean_difference": -0.0667, "mean_absolute_difference_as_percent_of_the_mean_size": 1.0, "mean_absolute_difference_in_changes_between_members_as_percent_of_their_mean_size": 1.3}, "r²SCAN-D4 against ωB97M-V": {"on_each_member's_sign": {"agree": 3, "disagree": 0}, "on_each_pair's_order": {"agree": 3, "disagree": 0}, "mean_difference": -0.09, "mean_absolute_difference_as_percent_of_the_mean_size": 1.3, "mean_absolute_difference_in_changes_between_members_as_percent_of_their_mean_size": 3.4}, "B2GP-PLYP-D3(BJ) against ωB97M-V": {"on_each_member's_sign": {"agree": 3, "disagree": 0}, "on_each_pair's_order": {"agree": 3, "disagree": 0}, "mean_difference": -0.0767, "mean_absolute_difference_as_percent_of_the_mean_size": 1.1, "mean_absolute_difference_in_changes_between_members_as_percent_of_their_mean_size": 1.3}}}, {"quantity": "the adiabatic electron affinity, in eV", "methods_and_checks": ["Single points in PySCF, in a triple-zeta basis with diffuse functions (quadruple zeta for CCSD(T)), on ωB97X-D3(BJ) structures, with a shared spin–orbit shift and, unless the value is vertical, zero-point energy. A member may never have been made. Each ion has the lowest form that any start reached. Other isomers weren't searched for, and may lie lower. The check that follows covers only the members that are marked as within it. On 36 measured adiabatic electron affinities of transition metals' compounds (mostly oxides and carbonyls, with only two halides), ωB97M-V is off by a mean of 0.20 eV (9.8%), which passes the limit of 12% that was set beforehand, as do its trends."], "members": [{"member": "ZrCl3", "note": "The methods disagree on the spin of ZrCl3⁻: the triplet is lower in PBE0-D3(BJ), by up to 0.02 eV. The relaxed ZrCl3⁻ is taken as the singlet in every method. In the reference determinant of B2GP-PLYP-D3(BJ), ZrCl3⁻ is a mixture of spins (⟨S²⟩ is 0.62, against 0.00 for a pure singlet), which makes B2GP-PLYP-D3(BJ) less sure.", "ωB97M-V": 1.42, "PBE0-D3(BJ)": 1.29, "r²SCAN-D4": 1.28, "B2GP-PLYP-D3(BJ)": 1.3, "CCSD(T)": 1.45}, {"member": "ZrCl2(OtBu)", "ωB97M-V": 0.95, "PBE0-D3(BJ)": 0.78, "r²SCAN-D4": 0.73, "B2GP-PLYP-D3(BJ)": 0.89}, {"member": "Zr(OtBu)3", "ωB97M-V": 0.33, "PBE0-D3(BJ)": 0.24, "r²SCAN-D4": 0.23, "B2GP-PLYP-D3(BJ)": 0.33}], "agreement": {"margin": 0.05, "all methods": {"on_each_member's_sign": {"agree": 3, "disagree": 0}, "on_each_pair's_order": {"agree": 3, "disagree": 0}}, "PBE0-D3(BJ) against ωB97M-V": {"on_each_member's_sign": {"agree": 3, "disagree": 0}, "on_each_pair's_order": {"agree": 3, "disagree": 0}, "mean_difference": -0.13, "mean_absolute_difference_as_percent_of_the_mean_size": 14.4, "mean_absolute_difference_in_changes_between_members_as_percent_of_their_mean_size": 7.3}, "r²SCAN-D4 against ωB97M-V": {"on_each_member's_sign": {"agree": 3, "disagree": 0}, "on_each_pair's_order": {"agree": 3, "disagree": 0}, "mean_difference": -0.153, "mean_absolute_difference_as_percent_of_the_mean_size": 17.0, "mean_absolute_difference_in_changes_between_members_as_percent_of_their_mean_size": 11.0}, "B2GP-PLYP-D3(BJ) against ωB97M-V": {"on_each_member's_sign": {"agree": 3, "disagree": 0}, "on_each_pair's_order": {"agree": 3, "disagree": 0}, "mean_difference": -0.06, "mean_absolute_difference_as_percent_of_the_mean_size": 6.7, "mean_absolute_difference_in_changes_between_members_as_percent_of_their_mean_size": 11.0}}}, {"quantity": "the peak of the total cross section for ionisation by electrons, in Å²", "methods_and_checks": ["The binary-encounter-Bethe (BEB) model, on PySCF's Hartree–Fock orbitals with its threshold moved to DFT's ionisation energy, or on G₀W₀'s levels from ωB97X-D3(BJ). Both have core potentials beyond Ne. On 1 measured peak cross section of a transition metal's compound, BEB on Hartree–Fock's levels is off by 0.30 Å² (2.0%), but that is too few to judge."], "members": [{"member": "ZrCl3", "BEB on Hartree–Fock's levels": 13.1, "BEB on G₀W₀'s levels": 14.7}, {"member": "ZrCl2(OtBu)", "BEB on Hartree–Fock's levels": 21.6, "BEB on G₀W₀'s levels": 24.6}, {"member": "Zr(OtBu)3", "BEB on Hartree–Fock's levels": 39.9, "BEB on G₀W₀'s levels": 46.3}], "agreement": {"BEB on G₀W₀'s levels against BEB on Hartree–Fock's levels": {"on_each_member's_sign": {"agree": 3, "disagree": 0}, "on_each_pair's_order": {"agree": 3, "disagree": 0}, "mean_difference": 3.67, "mean_absolute_difference_as_percent_of_the_mean_size": 14.7, "mean_absolute_difference_in_changes_between_members_as_percent_of_their_mean_size": 17.9}}}, {"quantity": "the mean static electronic polarisability, in Å³", "methods_and_checks": ["ωB97M-V without its VV10 term, in PySCF, with all electrons in x2c-TZVPPall and diffuse functions. The polarisability is the electronic part alone, from the dipole in small static fields. The check that follows covers only the members that are marked as within it. On 16 measured polarisabilities (of hydrides, halides, three metallocenes and OsO4), ωB97M-V is off by a mean of 0.31 Å³ (3.6%), which passes the limit of 6% that was set beforehand, as do its trends."], "members": [{"member": "ZrCl3", "ωB97M-V": 12.7}, {"member": "ZrCl2(OtBu)", "ωB97M-V": 19.2}, {"member": "Zr(OtBu)3", "ωB97M-V": 32.3}]}]}